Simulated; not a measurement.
{"formula": "Ba3Mg9Zn2", "space_group": "Immm", "property": "plasma frequency and Fermi velocity", "method": {"name": "r²SCAN", "program": "The DFT code and BoltzTraP2 26.3.1", "known_error": "In our tests on 28 metals, its plasma frequencies missed the measured ones by 13% in the median and were mostly too high, most of all in the magnets Fe and FeSn, at 1.7 and 2.6 times the measured."}, "notes": ["BoltzTraP2 interpolated the bands from 1642 irreducible k-points. The sums over the Fermi surface are at 300 K, without spin–orbit coupling. The plasma frequency is Drude's, unscreened. All electrons are taken to have one mean free path λ, which isn't calculated. Correlations that make electrons heavier are left out."], "values": {"plasma_frequency_eV": 3.09, "rms_fermi_velocity_1e5_m_per_s": 4.29, "resistivity_times_mean_free_path_1e-16_ohm_m2": 23.9, "lowest_plasma_frequency_eV": 2.9, "highest_plasma_frequency_eV": 3.36, "resistivity_times_mean_free_path_along_best_axis_1e-16_ohm_m2": 21.1, "resistivity_times_mean_free_path_along_worst_axis_1e-16_ohm_m2": 26.3}, "structure": {"cell": {"a": 4.973, "b": 11.652, "c": 14.481}, "sites": [["Ba", "2a", 0, 0, 0], ["Ba", "4i", 0, 0, 0.3116], ["Mg", "2d", 0.5, 0, 0.5], ["Mg", "8l", 0, 0.2837, 0.106], ["Mg", "8l", 0, 0.3381, 0.3238], ["Zn", "4h", 0, 0.2248, 0.5]], "relaxed_in": "r²SCAN", "starting_structure": "a calculated one from the Alexandria database"}, "ground_state": {"method": "r²SCAN", "program": "dft", "energy_above_hull_meV_per_atom": 92, "magnetic_order": "none"}, "notes_on_the_results": {"notes": ["The plasma frequency is 3.36 eV along a, 3.00 along b and 2.90 along c, with a root mean square of 3.09. On their own k-mesh, these sums have 0.60 states per eV and atom at the Fermi level.", "The resistivity times λ is 21.1 × 10⁻¹⁶ Ω m² along a, 24.9 along b and 26.3 along c, with a harmonic mean of 23.9."]}, "run_times": {"this_property": ["r²SCAN single point with band energies, 9 runs (14 atoms, 135 k-points): from 12 s (bands at 114 k-points) to 2.2 min (bands at 1,642 k-points) on 16 vCPUs, summing to 6.5 min.", "BoltzTraP2, band interpolation and Boltzmann transport, 5 runs (14 atoms, 9 bands): from 3 s (44 irreducible k-points) to 17 s (1,642 irreducible k-points) on 4 vCPUs (Intel Xeon), summing to 32 s.", "Together these used 1.8 vCPU-hours."]}}